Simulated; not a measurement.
{"formula": "LaSBr", "space_group": "P2_1/c", "property": "relaxed structure and formation energy", "method": {"name": "r²SCAN+rVV10", "program": "dft"}, "notes": ["The hull is built from a list of measured and predicted phases of these elements, in the same method. Most of those were relaxed by a learned potential and then loosely by DFT, which in a few left the potential's cell as it was.", "The gap in r²SCAN+rVV10 is typically 20 to 30% too narrow, by our tests."], "structure": {"cell": {"a": 7.112, "b": 7.191, "c": 6.985, "beta": 98.98}, "sites": [["La", "4e", 0.185, 0.0334, 0.2876], ["S", "4e", 0.0498, 0.7418, 0.5074], ["Br", "4e", 0.4099, 0.1067, 0.7215]], "relaxed_in": "r²SCAN+rVV10", "before_relaxation": {"source": "a calculated one from the Open Quantum Materials Database", "space_group": "P2_1/c", "cell": {"a": 7.223, "b": 7.201, "c": 7.067, "beta": 100.13}, "sites": [["La", "4e", 0.1825, 0.0338, 0.2905], ["S", "4e", 0.0488, 0.7427, 0.5085], ["Br", "4e", 0.4165, 0.1189, 0.7083]]}}, "values": {"formation_energy_eV_per_atom": -2.444, "energy_above_hull_meV_per_atom": 0, "cohesive_energy_eV_per_atom": 5.37, "band_gap_eV": 3.03, "gap_is_direct": false, "least_direct_gap_eV": 3.07, "density_g_per_cm3": 4.72, "volume_Å3_per_atom": 29.4, "magnetic_order": "none", "dimensions_of_bonding": 3, "is_polar": false, "nearest_neighbours_Å": {"La–S": 2.84, "La–Br": 3.06}, "neighbours": {"La": "4 S (1 at 2.84, 1 at 2.85 and 2 at 2.86 Å) and 3 Br (1 at 3.06, 1 at 3.11 and 1 at 3.24 Å)", "S": "4 La (1 at 2.84, 1 at 2.85 and 2 at 2.86 Å)", "Br": "3 La (1 at 3.06, 1 at 3.11 and 1 at 3.24 Å)"}, "lowest_mixture_of_other_formulas": [{"formula": "La4S3Br6", "space_group": "C2/c", "share_of_atoms": 0.722, "formation_energy_eV_per_atom": -2.404, "structure_is_by_analogy": true}, {"formula": "La2S3", "space_group": "Pnma", "share_of_atoms": 0.278, "formation_energy_eV_per_atom": -2.538, "structure_is_from": "the Materials Project"}], "energy_above_that_mixture_meV_per_atom": -3}, "measured": ["Measured on LaSBr (CeSI type, orthorhombic, Pbca): density 4.72 g/cm³ (X-ray density)."], "notes_on_the_results": {"notes": ["DFT reaches this structure both by itself and after a learned potential has taken the relaxation's first steps. No distortion of lower symmetry was looked for, except any that an order of spins or orbitals brings, so the crystal may be unstable against one.", "Through its 4 S and 3 Br, La shares edges with 7 La, and corners with 4 La.", "The formation energy is relative to double hcp La, orthorhombic S₈ and solid Br₂.", "Another structure of this formula, one from the Materials Project in space group Pbca, is level with the crystal, and has nearly the same volume.", "The relaxed crystal is itself among the listed phases, one built by analogy with a form of PrSBr.", "No moments survive from a start with parallel spins.", "The band gap is indirect, from a point near k = (0.5, 0.27, 0) to Γ. The least direct gap lies at the zone-boundary point k = (0.5, 0, 0). Here k is in the reciprocal axes of the conventional cell."], "on_the_method": {"known_error": "On compounds with a large volume per atom in our tests, it missed measured formation enthalpies by 0.06 eV per atom and volumes by 1.7% on average. Its competing phases and elements may have used any of our builds. Put on one zero, their energies agreed within 0.13 meV per atom in nine of ten, but about one magnetic run in fifty ended in another state."}}, "run_times": {"relaxation_and_ground_state": ["The learned potential PET-MAD, first guess at the structure, which DFT may not use (12 atoms): 12 s on 4 vCPUs (Intel Xeon).", "r²SCAN+rVV10 single point, 2 runs (12 atoms, 36 k-points, spin-polarised): 10 to 11 s each on 4 vCPUs (AMD EPYC).", "r²SCAN+rVV10 single point (12 atoms, 120 k-points): 8 s on 16 vCPUs (AMD EPYC).", "r²SCAN+rVV10 relaxation, 2 runs (12 atoms): 9 s (36 k-points, 6 steps) and 9 s (3×3×3 k-mesh, 5 steps) on 16 vCPUs (AMD EPYC).", "r²SCAN+rVV10 single point with band energies, 2 runs (12 atoms, 36 k-points): 6 s (bands at 38 k-points) and 10 s (bands at 89 k-points) on 16 vCPUs.", "Together these used 13 vCPU-minutes."]}}